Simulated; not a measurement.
{"formula": "Y4Co4Ga", "space_group": "C2/m", "property": "relaxed structure and formation energy", "method": {"name": "r²SCAN", "program": "dft", "known_error": "On magnetic metals in our tests, it missed measured formation enthalpies by 0.08 eV per atom and volumes by 2% on average. Its competing phases and elements may have used one too. Put on one zero, their energies agreed within 0.13 meV per atom in nine of ten, but about one magnetic run in fifty ended in another state."}, "notes": ["The hull is built from a list of measured and predicted phases of these elements, in the same method. Most of those were relaxed by a learned potential and then loosely by DFT, which in a few left the potential's cell as it was.", "In our tests the cohesive energies of 22 transition metals missed by 0.4 eV per atom on average, and a compound carries its elements' errors in proportion.", "The states at the Fermi level are averaged over about 0.1 eV.", "A label such as Y1 counts that element's sites, in the structure's order.", "Our list of phases has no other structure of this formula, so none was compared.", "r²SCAN puts the magnetic metals Cr, Fe and Co too low in energy beside many of their compounds, so one that has been made can seem unstable, most of all where that element is among its competing phases. In our tests, the formation energies of CoSb, Co₂P, Zr₂Co, HfCo₂, FeGe, FeSi and Cr₃Si lay about 0.1 to 0.2 eV per atom above measured ones, but those of Pt's alloys with Cr or Fe (CrPt₃, FePt, FePt₃ and Fe₃Pt) lay about as far below.", "r²SCAN can give a metal moments that are too large, or that the real one lacks, and can choose the wrong order."], "caution": "Some of these results are doubtful; see the notes after them.", "values": {"formation_energy_eV_per_atom": -0.218, "energy_above_hull_meV_per_atom": 56, "cohesive_energy_eV_per_atom": 4.47, "band_gap_eV": 0.0, "states_at_fermi_level_per_eV_per_atom": 0.6, "unenhanced_sommerfeld_coefficient_mJ_per_K2_per_mol_of_atoms": 1.42, "density_g_per_cm3": 6.21, "volume_Å3_per_atom": 19.64, "magnetic_order": "ferromagnetic", "kind_of_order_is_decided_in_this_method": false, "net_moment_μB_per_formula_unit": 3.35, "dimensions_of_bonding": 3, "is_polar": false, "nearest_neighbours_Å": {"Co–Co": 2.25, "Co–Ga": 2.46, "Y–Co": 2.87}, "neighbours": {"Y1": "7 Co at 2.87 to 3.18 Å, 1 Ga at 3.11 Å and 7 Y at 3.43 to 3.72 Å", "Y2": "6 Co at 2.90 to 3.02 Å, 3 Ga (1 at 3.11 and 2 at 3.40 Å) and 6 Y at 3.43 to 3.72 Å", "Co1": "2 Co at 2.25 and 2.30 Å (125° apart) and 7 Y at 2.87 to 3.18 Å", "Co2": "2 Co at 2.30 and 2.53 Å, 2 Ga at 2.46 Å and 6 Y at 2.90 to 3.04 Å", "Ga": "4 Co at 2.46 Å and 8 Y (4 at 3.11 and 4 at 3.40 Å) [icosahedron]"}, "lowest_mixture_of_other_formulas": [{"formula": "Y3Co8", "space_group": "Im-3m", "share_of_atoms": 0.367, "formation_energy_eV_per_atom": -0.14, "structure_is_by_analogy": true}, {"formula": "YCo", "space_group": "R-3m", "share_of_atoms": 0.356, "formation_energy_eV_per_atom": -0.116, "structure_is_from": "the Materials Project"}, {"formula": "Y3Ga2", "space_group": "I4/mcm", "share_of_atoms": 0.278, "formation_energy_eV_per_atom": -0.653, "structure_is_from": "the Materials Project"}], "energy_above_that_mixture_meV_per_atom": 56}, "structure": {"cell": {"a": 10.228, "b": 4.234, "c": 8.598, "beta": 108.3}, "sites": [["Y", "4i", 0.112, 0, 0.3807], ["Y", "4i", 0.2319, 0, 0.8366], ["Co", "4i", 0.4211, 0, 0.3746], ["Co", "4i", 0.4689, 0, 0.131], ["Ga", "2a", 0, 0, 0]], "relaxed_in": "r²SCAN", "before_relaxation": {"source": "a calculated one from the Materials Project", "space_group": "C2/m", "cell": {"a": 10.224, "b": 4.229, "c": 8.593, "beta": 108.24}, "sites": [["Y", "4i", 0.1118, 0, 0.3811], ["Y", "4i", 0.2325, 0, 0.8368], ["Co", "4i", 0.4206, 0, 0.3751], ["Co", "4i", 0.4682, 0, 0.1313], ["Ga", "2a", 0, 0, 0]]}}, "notes_on_the_results": {"notes": ["DFT reaches this structure both by itself and after a learned potential has taken the relaxation's first steps. No distortion of lower symmetry was looked for, except any that an order of spins or orbitals brings, so the crystal may be unstable against one.", "Another state ties with parallel spins, which are shown by convention.", "The formation energy is relative to hcp Y (ferromagnetic in r²SCAN, unlike the real metal; the moments lower it by about 40 meV per atom), ferromagnetic fcc Co (lower in r²SCAN than its usual form) and α-Ga.", "The relaxed crystal is itself among the listed phases, one from the Materials Project, and the Materials Project or the COD lists a sample in its space group.", "The magnetic order is undecided, since the lowest states are too close to rank with confidence."]}, "run_times": {"relaxation_and_ground_state": ["r²SCAN single point, 3 runs (9 atoms): from 15 s (60 k-points, spin-polarised) to 17 s (64 k-points, spin-polarised) on 4 vCPUs (AMD EPYC), summing to 47 s.", "r²SCAN single point, 20 runs (spin-polarised): from 7 s (9 atoms, 288 k-points, light settings) to 60 s (18 atoms, 288 k-points) on 16 vCPUs (AMD EPYC), summing to 7.8 min.", "r²SCAN relaxation, 4 runs (spin-polarised): from 10 s (9 atoms, 100 k-points, 2 steps) to 46 s (18 atoms, 120 k-points, 6 steps) on 16 vCPUs (AMD EPYC), summing to 2.1 min.", "r²SCAN single point, 12 runs (spin-polarised, light settings): from 48 s to 5.8 min (both of those: 18 atoms, 144 k-points) on 16 vCPUs (AMD EPYC), summing to 37 min.", "r²SCAN relaxation, with its SCF unconverged (9 atoms, 240 k-points, spin-polarised): 4.0 min on 16 vCPUs (Intel Xeon).", "r²SCAN relaxation (9 atoms, 240 k-points, spin-polarised, 9 steps): 14 min on 16 vCPUs (AMD EPYC).", "r²SCAN single point with band energies (9 atoms, 576 k-points, bands at 368 k-points, spin-polarised): 36 s on 16 vCPUs (AMD EPYC).", "Together these used 17 vCPU-hours."]}}